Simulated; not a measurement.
{"film": "amorphous In–Ga–Zn oxide (In:Ga:Zn = 3:1:2)", "defect": "one added H", "method": "Plane-wave PAW DFT in VASP 6.6.1, with the potentials In_d, Ga_d_GW, Zn, O and H, at 450 eV, in a periodic amorphous cell of about 72 metal atoms, made self-consistent at the one k-point (¼, ¼, ¼). Each run begins with a rough one in PBEsol, which in a charged cell gives a BRMIX warning, as it starts from neutral atoms. Every run is a single point at a structure that r²SCAN relaxed in our DFT code, in a cell that a learned potential had quenched. A defect's structure is a minimum from a search about one site. It needn't be the lowest there, nor its charge the stable one. The cell has one defect for about 100 O, and a uniform background cancels any charge. Its O are matched to the perfect film's by the least movement, which also names any vacant site, and a distance from the defect is from the nearest of that site and its H. r²SCAN and LAK are meta-GGAs, and HSE06 is a screened hybrid. A shift is a core electron's binding energy, as XPS sees it, less its element's mean in the perfect cell. An initial-state shift has no hole, and is that of the depth of r²SCAN's 1s level, for the metals too. A shift with the hole comes from the cost in total energy of taking an electron from one atom's O 1s, In 3d, Ga 2p or Zn 2p shell and out of the cell, while the valence electrons relax, without spin, and the atoms and the other core electrons are held. That cost less the 1s level's depth is set against its mean over eight O, or two atoms of that metal, drawn at random from the perfect cell, and the difference is added to the initial-state shift. A defect's cell is aligned with the perfect one on the levels of the half of the atoms that lie furthest from the defect. The atoms described are any hydroxyl's O, the nearest metal to any H on metal and, where electrons are trapped, the nearby metal or pair of metals whose spheres gain most s electrons in r²SCAN. Beside an H, those must also match the metals that hold the electrons in our DFT code. If that leaves no O or no metal, the most changed one is added, which is that within 4 Å whose 1s level the defect moves most, up or down. In, Ga and Zn count as bonded to O within 2.65, 2.35 and 2.5 Å, and to H within 2.45, 2.2 and 2.25, and H to O within 1.3.", "film's_making": "The film is modelled by 7 cubic, periodic and stoichiometric cells of 168 atoms, with no surface and no hydrogen of their own. A learned potential cooled each from a melt, at 10 K/ps from 1,900 to 700 K, at no pressure. 1 more of this film's cells was dropped for beginning to crystallise. r²SCAN relaxed the cells to zero pressure, though a cube keeps a shear stress of about 1 GPa, and aged them: it put a vacancy (neutral, and +2) or a proton at each O, or a hydride beside each metal atom, relaxed, undid that and relaxed again, and kept any form that was over 0.04 eV lower with no O–O or metal–metal bond. A wider search can still find lower ones. A sputtered or ALD film isn't made so, and its structure may differ.", "known_errors": "An initial-state shift can have the wrong sign beside a defect: in our first 450 or so defects, r²SCAN's hole added 0.4 to 1.0 eV at a hydroxyl, and took 0.3 to 1.0 eV from a metal with trapped electrons, 0.2 ± 0.1 from a hydride's metal and 0.1 ± 0.2 from an O beside a vacancy. Beside a charged defect that was alone, with no free carriers, the shifts would be roughly 0.2 eV higher for each positive charge and lower for each negative one, which can be 100% of them, and that isn't added. The few drawn atoms leave the zero of the shifts with a hole unsure by about 0.04 eV, or 8% of a shift of 0.5 eV. In five defects' cells, a cutoff of 600 eV or four k-points moved r²SCAN's shifts by at most 0.01 eV, or 2% of their mean size. Between gases, such shifts were within about 5% of those of PySCF with all electrons, though each metal had only two or three gases. No larger cell was tried, and no second code has repeated a film.", "lab_check": "Against hydroxyls' measured O 1s shifts in eight crystalline hydroxides and oxyhydroxides, r²SCAN's were 14% (0.16 eV) off on average, mostly too small, which passes our bar of 25%. LAK's and HSE06's were 12% off. In amorphous InGaZnO₄, ZnGa₂O₄ and ZnAl₂O₄, seven separations of O 1s from a metal's line, less the same in that metal's own oxide, were 92% (0.23 eV) off in r²SCAN, which misses that bar, though the sources themselves scatter by 0.1 to 0.3 eV. The shifts of metal–metal bonds in GaSe and InSe had the right sign and were 33% too small, but are too few for a test. No shift at a vacancy or a hydride was checked.", "series": "XPS shifts: added H atoms in amorphous In–Ga–Zn oxide (In:Ga:Zn = 3:1:2)", "cell": {"name": "cell 7, site 76", "atoms_with_no_defect": "In36 Ga12 Zn24 O96", "side_Å": 12.89, "film's_density_g/cm³": 6.19}, "charge": "+1", "hydrogen_is": "a hydroxyl", "atoms_within_4_Å_of_the_defect_or_described_below,_by_their_numbers_in_this_cell,_xyz_in_Å": "H 168: 0.00 0.00 0.00; O 139: -0.42 0.07 -0.87; O 117: -0.17 0.22 2.16; Zn 64: -2.18 0.60 -0.47; Zn 68: 0.86 0.84 -2.16; O 122: 2.39 -0.07 0.66; Zn 65: 1.64 0.97 2.11; O 83: -1.71 2.28 0.83; O 129: -1.37 -2.60 0.71; Ga 46: 2.26 -1.90 0.80; Zn 67: -0.13 3.14 0.03; O 144: 1.52 -2.76 -0.64; O 156: 1.07 2.70 -1.43; Ga 39: -1.26 1.62 2.51; In 31: -0.82 -1.76 2.67; Ga 45: -0.20 -3.40 -0.44; O 102: 1.14 -2.45 2.19; O 111: 1.21 2.89 1.53; O 152: 0.91 -0.77 -3.40; O 76: -3.49 -0.95 -0.67; Ga 36: -3.12 -2.04 0.76; O 150: -2.93 -1.18 2.39; O 107: 2.93 0.92 -2.53; In 15: 3.91 0.35 -0.72", "about_this_form": ["A wider search in r²SCAN has since found a lower form at this site and charge."], "atoms": [{"line": "O 1s of atom 139", "is": "a hydroxyl's O", "neighbours_(and_how_many_O_each_metal_has)": "Zn at 1.88 Å (4 O), Zn at 1.97 Å (5 O); H at 0.972 Å", "from_the_defect_Å": 0.97, "in_the_perfect_film": "Zn at 1.89 Å (4 O), Zn at 1.97 Å (4 O), In at 2.35 Å (6 O), In at 2.40 Å (6 O)", "moved_from_there_Å": 1.68, "initial-state_shift_in_r²SCAN_eV": 0.41, "of_which_the_change_from_the_perfect_film_eV": 0.67, "shift_with_the_hole_eV": {"r²SCAN": 1.38, "LAK": 1.53, "HSE06": 1.38}}, {"line": "Zn 2p of atom 68", "is": "the most changed metal within 4 Å", "neighbours": "O at 1.97, 2.00, 2.04, 2.11 and 2.13 Å; nearest metal In at 3.10 Å", "from_the_defect_Å": 2.47, "in_the_perfect_film": "O at 1.89, 1.94, 1.97 and 2.16 Å; nearest metal In at 3.06 Å", "moved_from_there_Å": 0.38, "initial-state_shift_in_r²SCAN_eV": -0.36, "of_which_the_change_from_the_perfect_film_eV": -0.51, "shift_with_the_hole_eV": {"r²SCAN": -0.22, "LAK": -0.22, "HSE06": -0.2}}], "other_atoms_within_4_Å": {"columns": "the atom (and its neighbours), its distance from the defect in Å, its initial-state shift in r²SCAN, and the change in that from the perfect film, in eV", "rows": ["O 117 (InGaZn) 2.18 -0.28 0.21", "Zn 64 (4 O) 2.31 0.48 0.23", "O 122 (InGaZn) 2.48 0.15 0.02", "Zn 65 (4 O) 2.84 0.02 0.10", "O 83 (InGaZn2) 2.97 0.39 -0.19", "O 129 (InGa2) 3.02 0.02 -0.09", "Ga 46 (4 O) 3.06 0.03 0.02", "Zn 67 (4 O) 3.14 0.45 0.03", "O 144 (InGa2) 3.21 0.14 0.02", "O 156 (In2Zn2) 3.24 -0.26 -0.31", "Ga 39 (4 O) 3.24 0.08 0.04", "In 31 (6 O) 3.30 -0.43 0.04", "Ga 45 (4 O) 3.43 -0.25 -0.06", "O 102 (In2Ga) 3.48 -0.04 -0.01", "O 111 (In2Zn2) 3.49 0.27 -0.07", "O 152 (In3Zn) 3.60 -0.03 -0.17", "O 76 (In2GaZn) 3.68 0.14 0.04", "Ga 36 (4 O) 3.81 -0.07 -0.06", "O 150 (In2Ga) 3.96 -0.33 -0.04", "O 107 (In3Zn, was In4) 3.98 -0.02 0.07", "In 15 (5 O) 3.99 -0.05 0.10"]}, "initial-state_shifts_in_r²SCAN_of_the_cell's_95_O_other_than_a_hydroxyl's": {"mean_change_from_the_perfect_film_of_the_12_within_4_Å_eV": -0.04, "greatest_eV": {"here": 0.85, "at_the_same_sites_in_the_perfect_film": 0.93}, "number_over_+0.8_eV": {"here": 1, "at_the_same_sites_in_the_perfect_film": 1}}, "rough_addition_to_the_shifts_beside_the_defect_if_it_were_alone,_with_no_background_or_free_carriers,_as_a_point_charge_in_the_film's_calculated_static_permittivity_eV": 0.19, "mean_seconds_for_one_hole_on_16_vCPUs,_with_the_last_two_starting_from_r²SCAN's_orbitals": {"the start in PBEsol": 218, "r²SCAN": 335, "LAK": 530, "HSE06": 2224}, "run_times": ["r²SCAN ground state, with core levels and field gradients, in VASP, 2 runs (168 to 169 atoms): 591 to 721 s each on 16 vCPUs (AMD EPYC).", "single points with a core hole in r²SCAN, then LAK, then HSE06, in VASP, 2 runs (169 atoms): 2,527 to 4,092 s each on 16 vCPUs (AMD EPYC, Intel Xeon).", "LAK ground state, with core levels and field gradients, in VASP (169 atoms): 826 s on 16 vCPUs (AMD EPYC).", "HSE06 ground state, with core levels and field gradients, in VASP (169 atoms): 2,922 s on 16 vCPUs (AMD EPYC)."]}